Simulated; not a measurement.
{"formula": "Ba2Yb(BO3)2Cl", "space_group": "P2_1/m", "property": "phonon spectrum", "method": {"name": "harmonic phonons by finite displacements in r²SCAN", "program": "The DFT code for the forces and phonopy 4.13 for the interpolation, with our own scripts for the force constants and sums", "known_error": "Our tests against measurement had no spectrum whose electrons changed their state."}, "notes": ["Wavevectors q are in the reciprocal axes of the conventional cell.", "The values leave out spin–orbit coupling.", "The remaining notes are on the crystal's structure and ground state.", "r²SCAN binds trivalent Yb too weakly, by about 0.6 eV for each Yb atom beyond its usual error, and divalent YbCl₂ by 0.4, in our tests against measurement. It also puts Yb's filled 4f levels too high, which narrows the gap of a compound of divalent Yb or closes it.", "Beside the open 4f shell of trivalent Ce, Eu or Yb, the gap in r²SCAN usually opens at the 4f levels, and was 4 to 8 times too narrow in our tests on five oxides.", "With spin–orbit coupling a gap in r²SCAN is usually too narrow, so it needn't be nearer the real one than the gap without.", "r²SCAN can choose the wrong magnetic order, or give one to a crystal that really has none."], "caution": "Some of these results are doubtful; see the notes after them.", "structure": {"cell": {"a": 6.399, "b": 5.275, "c": 11.246, "beta": 96.25}, "sites": [["Ba", "2e", 0.0915, 0.25, 0.2042], ["Ba", "2e", 0.3441, 0.25, 0.5767], ["Yb", "2e", 0.3477, 0.25, 0.9145], ["B", "2e", 0.6231, 0.25, 0.2715], ["B", "2e", 0.7885, 0.25, 0.9287], ["O", "2e", 0.4769, 0.25, 0.3522], ["O", "2e", 0.9938, 0.25, 0.91], ["O", "4f", 0.2917, 0.5263, 0.7657], ["O", "4f", 0.3276, 0.5297, 0.0653], ["Cl", "2e", 0.8517, 0.25, 0.5873]], "relaxed_in": "r²SCAN", "starting_structure": "a measured one from the Crystallography Open Database"}, "values": {"has_imaginary_modes": null, "highest_frequency_cm-1": null, "mean_frequency_cm-1": null, "zero_point_energy_meV_per_atom": null, "vibrational_entropy_J_per_K_mol_atoms": null, "isochoric_heat_capacity_J_per_K_mol_atoms": null}, "ground_state": {"method": "r²SCAN", "program": "dft", "energy_above_hull_meV_per_atom": 0, "magnetic_order": "ferromagnetic", "kind_of_order_is_decided_in_this_method": false}, "notes_on_the_results": {"notes": ["The spectrum isn't settled, since shifts of the atoms by about 0.003 Å changed the energy or the moments by more than harmonic forces allow.", "So the following numbers, which the forces give all the same, don't count as values. They may be far off, and show neither that the crystal is stable nor that it would distort. They were found by frozen waves at 8 distinct wavevectors, interpolated by phonopy from a superlattice that is at least 10 Å across. The lowest mode is 128i cm⁻¹ at q = (0, 1/2, 0).", "At Γ the optical modes are at 42i, 51, 56, 57, 70, 84, 84, 86, 92, 97, 98, 101, 106, 109, 120, 125, 131, 136, 140, 147, 157, 158, 158, 174, 180, 183, 204, 206, 207, 216, 222, 226, 238, 250, 251, 260, 263, 269, 277, 299, 311, 319, 327, 333, 359, 558, 583, 584, 585, 591, 601, 641, 655, 739, 746, 758, 759, 943, 945, 954, 965, 1183, 1196, 1205, 1212, 1267, 1285, 1327 and 1337 cm⁻¹. That is without the field of a longitudinal wave, with which the highest is 1388 cm⁻¹. The whole spectrum's top is 1410 cm⁻¹.", "On the zone's boundary, where a wave doubles the cell, the lowest mode at each point is 128i cm⁻¹ at q = (0, 1/2, 0), 81i cm⁻¹ at q = (0, 0, 1/2), 79i cm⁻¹ at q = (1/2, 0, 1/2), 45i cm⁻¹ at q = (1/2, 1/2, 0), 48 cm⁻¹ at q = (1/2, 0, 0), 50 cm⁻¹ at q = (0, 1/2, 1/2) and 68 cm⁻¹ at q = (1/2, 1/2, 1/2).", "With every imaginary mode, which is 1.2% of all, taken as a real one of the same size, the sums over the zone give a mean frequency of 418 cm⁻¹, a zero-point energy of 77.8 meV per atom, and at 298 K an entropy of 23.7 and a heat capacity of 18.0 J/(K·mol of atoms). The lowest gap in the spectrum runs from 390 to 558 cm⁻¹.", "The remaining notes are on the crystal's structure and ground state.", "The magnetic order is undecided, since the lowest states are too close to rank with confidence.", "The gap depends on the order: in r²SCAN and on the same k-points, another state, with opposed spins and no net moment, has a gap that is 0.15 eV wider."]}, "run_times": {"this_property": ["r²SCAN single point, 167 runs (spin-polarised): from 3.3 min (24 atoms, 192 k-points) to 64 min (48 atoms, 96 k-points) on 16 vCPUs, summing to 88 h.", "r²SCAN single point, 16 runs (spin-polarised): from 11 min (24 atoms, 192 k-points) to 83 min (48 atoms, 96 k-points) on 32 vCPUs, summing to 11 h.", "r²SCAN single point, with its SCF unconverged, 34 runs (spin-polarised): from 16 min (24 atoms, 192 k-points) to 2.0 h (48 atoms, 96 k-points) on 16 vCPUs, summing to 36 h.", "PBEsol+U single point, 4 runs (24 atoms, spin-polarised): from 41 s (18 k-points, light settings) to 2.2 min (24 k-points) on 4 vCPUs, summing to 5.4 min.", "PBEsol+U single point (24 atoms, 108 k-points, spin-polarised): 86 s on 16 vCPUs (AMD EPYC).", "PBEsol+U search for the lowest filling of the orbitals, 2 runs (24 atoms, 8 k-points, spin-polarised, light settings): 36 s to 2.1 min each on 4 vCPUs (AMD EPYC).", "PBEsol+U relaxation (24 atoms, 24 k-points, spin-polarised, 9 steps): 2.6 min on 16 vCPUs (AMD EPYC).", "PBEsol+U single point with band energies, 2 runs (24 atoms, 108 k-points, spin-polarised): 86 s (bands at 72 k-points) and 1.9 min (bands at 42 k-points) on 16 vCPUs (AMD EPYC).", "PBEsol+U DFPT permittivity and Born charges with their ground state (24 atoms, 50 k-points, spin-polarised): 7.7 min on 16 vCPUs (AMD EPYC).", "phonopy, phonon spectrum and thermal properties from given force constants (24 atoms): 8 s on 4 vCPUs (AMD EPYC).", "Together these used 2324 vCPU-hours."]}}